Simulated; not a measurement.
{"formula": "PdPS4", "space_group": "P-1", "property": "orbital make-up of the electronic states", "method": {"name": "r²SCAN+rVV10, with Löwdin's projections of the states", "program": "our DFT code", "known_error": "In our tests on 61 crystals, our DFT code and VASP agreed within 0.05 eV on a centre and 1 point on a share nine times in ten, but another choice of orbitals often changes a share by 10 to 60% of itself, and typically moves a centre by 0.1 eV, or by 0.3 for an early metal's d and 0.7 for a metal's p."}, "notes": ["Our DFT code projects the states on free atoms' orbitals, made orthogonal by Löwdin's method, and our own script averages over energy, so counts and shares are approximate.", "A shell's centre is the mean energy of the middle 80% of its filled states, over all its element's atoms, and its marks are the means around their 10% and 90% points. Its count includes its share of the bonds, so a formally empty shell has one too.", "Energies are from the Fermi level, and states are counted down to −12 eV, or −17 for P 3p and S 3p. A shell may have gaps between its marks, so its centre is a mean and needn't be a level. Weight in a distant band can pull a mark far out, and the centre too.", "Densities of states are of both spins, and are converged to about 5%, except beside narrow peaks and in dips. Those at the Fermi level are averaged over about 0.1 eV, so beside a steep edge they take in its tail.", "The rest of the states lies in shells that aren't named, such as most elements' outer s, or in no orbital, as between the atoms. Most metals' empty p shells aren't projected on, so their neighbours' counts and shares take in part of that weight."], "caution": "The crystal's structure or ground state is in some doubt; see the notes after the results.", "structure": {"cell": {"a": 6.247, "b": 6.041, "c": 7.657, "alpha": 94.43, "beta": 85.99, "gamma": 83.63}, "sites": [["Pd", "1a", 0, 0, 0], ["Pd", "1h", 0.5, 0.5, 0.5], ["P", "2i", 0.2178, 0.6747, 0.2217], ["S", "2i", 0.0585, 0.1082, 0.7203], ["S", "2i", 0.2306, 0.378, 0.3288], ["S", "2i", 0.2472, 0.676, -0.0435], ["S", "2i", 0.4644, 0.8091, 0.3426]], "relaxed_in": "r²SCAN+rVV10", "starting_structure": "a calculated one from the Alexandria database"}, "values": {"filled_shells": {"Pd 4d": {"electrons_per_atom": 8.8, "centre_eV": -2.46, "lower_mark_eV": -5.0, "upper_mark_eV": -0.7}, "P 3p": {"electrons_per_atom": 2.8, "centre_eV": null, "lower_mark_eV": null, "upper_mark_eV": -3.4}, "S 3p": {"electrons_per_atom": 4.4, "centre_eV": -2.77, "lower_mark_eV": -6.2, "upper_mark_eV": -0.5}}, "states_at_the_fermi_level_per_eV_per_atom": 0.57, "mean_states_per_eV_per_atom_in_ranges_from_the_fermi_level": {"−1.5 to 0 eV": 0.93, "−0.3 to 0 eV": 0.75, "0 to 0.3 eV": 0.37, "0 to 1.5 eV": 0.11}, "shares_at_the_fermi_level_percent": {"S 3p": 77, "Pd 4d": 20, "P 3p": 1, "the rest": 2}, "states_at_the_fermi_level_per_eV_per_atom_of_its_element": {"Pd 4d": 0.69, "P 3p": 0.03, "S 3p": 0.66}}, "ground_state": {"method": "r²SCAN+rVV10", "program": "our DFT code", "energy_above_hull_meV_per_atom": 118, "magnetic_order": "none"}, "notes_on_the_results": {"notes": ["Part of P 3p lies far down, among the s bands, which pull its lower mark down to −13.5 eV, and can pull its centre too, which comes out at −7.93 eV, so neither is given as a value.", "Within 1.5 eV of the Fermi level the density of states, per eV and atom and averaged over about 0.1 eV, is highest (1.19) at −1.30 eV. It stays above half of that from −1.98 to −0.68 eV, which reaches beyond those 1.5 eV. Within 1.5 eV of the Fermi level it is lowest (0.000) at +1.30 eV.", "The remaining notes are on the crystal's structure and ground state.", "The crystal's relaxation moved far from the starting structure."]}, "run_times": {"this_property": ["Our DFT code, r²SCAN+rVV10 single point with density of states (12 atoms, 180 k-points, 1,089-point k-mesh for the density of states): 54 s on 16 vCPUs (AMD EPYC)."]}}